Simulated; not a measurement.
{"molecule": "SiCl3(NCO)", "what": "The cross section and rate for the ionisation of trichloro(isocyanato)silane by electrons, with its polarisability, in the gas", "formula": "CCl3NOSi", "ligands": {"NCO": "isocyanato"}, "about": "Each species is calculated as one molecule in vacuum, in its lowest form found. Molecules are chosen to fill series, and some have never been made.", "series": ["The ions of MCl3(NCO), in the gas", "The ions of Si(NCO)X3, in the gas", "The ions of SiCl3X, in the gas", "The ions of SiClₙ(NCO), in the gas", "The ions of SiCl₄₋ₙ(NCO)ₙ, in the gas"], "method": {"structure": "The lowest form found of the neutral, a singlet, from starts that the learned potential OrbMol-v2 proposed. It was relaxed in ωB97X-D3(BJ), in PySCF.", "cross_section": "The binary-encounter-Bethe (BEB) model of Kim and Rudd (Phys. Rev. A 50, 3954), a formula with no fitted constant, on the binding and kinetic energies of Hartree–Fock orbitals from PySCF 2.15.1. Those are in def2-TZVP. The level with the largest share (95%) of the orbital that ωB97X-D3(BJ)'s ion lacks is moved to ωB97M-V's vertical ionisation energy, as is any that lies above that, and the others keep Hartree–Fock's energies, which are often too deep. The rates depend strongly on those levels, so they're rougher than the peak. It's the total over all the ions that a collision gives, but leaves out excitation followed by autoionisation. Orbitals of like energies are listed together. Atoms beyond Ne have that basis uncontracted, and SBKJC core potentials, after Huo and Kim (Chem. Phys. Lett. 319, 576). Ionisation from those cores is left out.", "on_G₀W₀'s_levels": "The same sum, on ωB97X-D3(BJ)'s orbitals in that basis, with their binding energies from PySCF's G₀W₀ (density-fitted, by analytic continuation), and with no level moved. Each estimates a band of the photoelectron spectrum, without spin–orbit coupling, though beyond about 20 eV a real band often breaks up into satellites. Levels that DFT puts deeper than 40 eV only keep DFT's energies, and are marked so. A level's make-up is Löwdin's, in the free atoms' orbitals.", "dipole_and_polarisability": "ωB97M-V without its VV10 term, in PySCF, with all electrons in x2c-TZVPPall and diffuse functions. The polarisability is the electronic part alone, from the dipole in small static fields."}, "checks_against_measurements": ["On 13 measured peak cross sections of main-group molecules (etchants, CO2 and halides of Si, Ga, Ge and Sn), BEB on Hartree–Fock's levels is off by a mean of 1.54 Å² (20.6%), and it misses the limits that were set beforehand (20% in values, 50% in their differences, and 85% of those with the right sign). Its mean signed error is -9.8%, and its largest is 3.71 Å². Its differences between related molecules are 38% off, and 10 of the 11 that are clearly not zero have the right sign. On those 13, BEB on G₀W₀'s levels is off by 22.7%, and misses the limits too. On 7 more (alcohols, oxides of nitrogen and C2H2), which are too few to judge, the two are off by 12.5% and 20.6%, or 16.1% and 19.5% with a rough value for SiMe4.", "The rates, and the cross sections away from the peak, aren't checked.", "On 240 measured photoelectron bands up to 20 eV, of 50 small closed-shell molecules with no metal (matched in order), G₀W₀ is off by a mean of 0.24 eV (1.6%) and at most 1.0 eV, which passes the limit of 3% that was set beforehand. On 58 measured first bands of closed shells, many with heavy atoms, G₀W₀ is off by a mean of 0.15 eV (1.3%) and at most 0.5 eV, which passes the limit of 3% that was set beforehand. Radicals' aren't checked.", "On 16 measured polarisabilities (of hydrides, halides, three metallocenes and OsO4), ωB97M-V is off by a mean of 0.31 Å³ (3.6%), which passes the limit of 6% that was set beforehand, as do its trends. It had no case like this one, so this counts as unchecked."], "vertical_ionisation_energy_eV": {"ωB97M-V": 11.6, "PBE0-D3(BJ)": 11.21, "r²SCAN-D4": 10.86, "B2GP-PLYP-D3(BJ)": 11.77, "CCSD(T)": 11.72}, "Hartree–Fock_orbitals_[binding_eV,kinetic_eV,electrons]": [[12.7, 40.2, 2, "moved to the ionisation energy"], [12.8, 38.2, 2], [12.9, 25.1, 2], [13.6, 31.4, 4], [14.1, 24.6, 4], [14.3, 26.7, 2], [16.2, 24.5, 4], [18.1, 25.1, 2], [18.5, 45.1, 4], [20.5, 68.5, 2], [23.2, 42.8, 2], [30.4, 14.9, 4], [31.6, 14.0, 2], [35.0, 57.1, 2], [40.7, 75.4, 2], [311.2, 435.9, 2], [424.6, 601.7, 2], [561.6, 794.4, 2]], "BEB_cross_section_Å²": {"12 eV": 0.031, "15 eV": 0.937, "20 eV": 4.0, "30 eV": 8.9, "50 eV": 13.3, "70 eV": 14.5, "100 eV": 14.3, "200 eV": 11.5, "500 eV": 6.83, "1000 eV": 4.15}, "its_peak": {"eV": 80, "Å²": 14.6}, "BEB_rate_coefficient_for_Maxwellian_electrons_m³_per_s": {"kT = 2 eV": {"value": 1.3e-16, "with_the_methods'_highest_and_lowest_ionisation_energies": [1.3e-16, 1.5e-16]}, "kT = 3 eV": {"value": 1.6e-15, "with_the_methods'_highest_and_lowest_ionisation_energies": [1.5e-15, 1.7e-15]}, "kT = 5 eV": {"value": 1.4e-14, "with_the_methods'_highest_and_lowest_ionisation_energies": [1.3e-14, 1.4e-14]}, "kT = 10 eV": {"value": 8.5e-14, "with_the_methods'_highest_and_lowest_ionisation_energies": [8.5e-14, 8.8e-14]}}, "on_G₀W₀'s_levels": {"G₀W₀_levels_[binding_eV,kinetic_eV,electrons,make-up]": [[11.9, 44.7, 2, "38% N 2p, 37% Cl 3p"], [12.0, 43.1, 2, "42% Cl 3p, 35% N 2p"], [12.2, 25.4, 2, "100% Cl 3p"], [12.8, 31.2, 4, "74% Cl 3p"], [13.3, 24.9, 6, "89% Cl 3p"], [15.2, 24.8, 4, "71% Cl 3p"], [16.8, 32.6, 2, "43% Cl 3p"], [16.9, 42.4, 4, "34% O 2p, 33% C 2p"], [18.1, 68.5, 2, "63% O 2p, 21% O 2s"], [20.8, 39.8, 2, "49% N 2p"], [25.9, 15.0, 4, "84% Cl 3s"], [26.8, 15.0, 2, "71% Cl 3s"], [29.9, 57.5, 2, "46% N 2s, 25% C 2p"], [34.9, 76.6, 2, "55% O 2s"], [284.3, 435.2, 2, "99% C 1s", "DFT's"], [393.3, 601.2, 2, "99% N 1s", "DFT's"], [524.9, 793.7, 2, "100% O 1s", "DFT's"]], "BEB_cross_section_Å²": {"12 eV": 0.00774, "15 eV": 1.41, "20 eV": 5.06, "30 eV": 10.5, "50 eV": 15.3, "70 eV": 16.4, "100 eV": 16.0, "200 eV": 12.8, "500 eV": 7.5, "1000 eV": 4.54}, "its_peak": {"eV": 76, "Å²": 16.4}, "BEB_rate_coefficient_for_Maxwellian_electrons_m³_per_s": {"kT = 2 eV": 1.8e-16, "kT = 3 eV": 2.1e-15, "kT = 5 eV": 1.7e-14, "kT = 10 eV": 1e-13}, "agreement": "Its first level, at 11.89 eV, is 2% above ωB97M-V's vertical ionisation energy without its spin–orbit shift. Its peak is 13% above that on Hartree–Fock's levels, and its rate at kT = 3 eV is 33% above theirs."}, "in_ωB97M-V": {"dipole_moment_D": 0.47, "mean_polarisability_Å³": 12.5}, "atoms_in_ωB97X-D3(BJ)_Å": "Si 0.000 0.000 0.000; Cl 0.904 1.279 1.278; Cl -0.544 -1.668 0.991; Cl -1.641 0.885 -0.776; O 2.715 0.133 -2.826; C 1.901 -0.115 -2.038; N 1.060 -0.429 -1.239", "run_times": ["ωB97X-D3(BJ) relaxations of a neutral species, with its vibrations, and its single points in four functionals and with spin–orbit coupling, and its ions at that structure, its Hartree–Fock orbitals and its dipole in small fields, in PySCF (7 atoms): 582 s on 8 vCPUs (AMD EPYC).", "ωB97X-D3(BJ) single points of a neutral and its cation, with the neutral's Hartree–Fock orbitals and G0W0 levels, in PySCF (7 atoms): 67 s on 4 vCPUs (AMD EPYC)."]}